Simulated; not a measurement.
{"formula": "Ra2SrOsO6", "space_group": "I4/m", "property": "band gap", "method": {"name": "HSE06, without phonons or spin–orbit coupling", "program": "dft", "known_error": "In our one test on a magnet of a 4d or 5d metal HSE06's gap was about 2 eV wider than the measured one, and in 44 magnetic insulators of 3d metals it missed by 0.7 eV on average."}, "notes": ["Whether the gap is direct is judged in the zone of the magnetic cell, which is twice as large as the crystal's primitive cell and folds its bands.", "HSE06 with spin–orbit coupling isn't set up here for magnets.", "Spin–orbit coupling, which is left out, may change this gap.", "The remaining notes are on the crystal's structure and ground state.", "Nearly all the compounds of Ra from which the hull is built are copies of like elements' compounds, so a missing competing phase is likelier than usual.", "Without a U, r²SCAN can turn an insulating oxide or halide with moments into a metal.", "The magnetic orders were compared without spin–orbit coupling, which is strong on Os, and can change which is lowest.", "r²SCAN can give a metal moments that are too large, or that the real one lacks, and can choose the wrong order."], "caution": "Some of these results are doubtful; see the notes after them.", "values": {"band_gap_eV": 1.11, "gap_type": "direct", "least_direct_gap_eV": 1.11, "band_gap_with_spin_orbit_eV": null}, "structure": {"cell": {"a": 6.116, "c": 8.649}, "sites": [["Ra", "4d", 0, 0.5, 0.25], ["Sr", "2a", 0, 0, 0], ["Os", "2b", 0, 0, 0.5], ["O", "4e", 0, 0, 0.2778], ["O", "8h", 0.2754, 0.2801, 0]], "relaxed_in": "r²SCAN", "starting_structure": "a guess, made by putting other elements into another crystal's structure, with its cell estimated from like compounds, by learned potentials and a fit to DFT's volumes"}, "ground_state": {"method": "r²SCAN", "program": "dft", "energy_above_hull_meV_per_atom": 0, "band_gap_eV": 0.0, "band_gap_with_spin_orbit_eV": 0.0, "magnetic_order": "antiferromagnetic"}, "notes_on_the_results": {"notes": ["HSE06 can hold up moments and open a false gap in a compound of a 4d or 5d metal that is really a metal, as many ruthenates and molybdates are.", "The structure was relaxed as a metal's, since r²SCAN leaves it no gap.", "The remaining notes are on the crystal's structure and ground state.", "The crystal's structure is within 0.1 Å of space group Fm-3m.", "In its magnetic order, a distortion strains the crystal by up to 0.2% and shifts atoms by up to 0.02 Å, which is averaged out in the structure that is given.", "Spin–orbit coupling takes the ground state's density of states at the Fermi level from 0.55 to 0.41 per eV per atom."]}, "run_times": {"this_property": ["HSE06 single point with band energies (20 atoms, 18 k-points, bands at 9 k-points, spin-polarised): 77 s on 32 vCPUs (Intel Xeon)."]}}